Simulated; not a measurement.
{"formula": "Li2TlCoO4", "space_group": "I-42m", "property": "orbital make-up of the electronic states", "method": {"name": "r²SCAN+U (U = 2.3 eV on Co), with Löwdin's projections of the states", "program": "our DFT code", "known_error": "In our tests on eleven compounds of Cr to Ni, VASP's U, which acts on other orbitals than our DFT code's, gave the d states 1 to 9 points more of the valence edge, in one made the lowest empty state another band's, and moved the d states' centre up by up to 0.4 eV and the anion's p down by up to 0.6 in the five where those were compared, while another choice of orbitals often changes a share by 10 to 60% of itself."}, "notes": ["Our DFT code projects the states on free atoms' orbitals, made orthogonal by Löwdin's method, and our own script averages over energy, so counts and shares are approximate.", "A shell's centre is the mean energy of the middle 80% of its filled states, over all its element's atoms, and its marks are the means around their 10% and 90% points. Its count includes its share of the bonds, so a formally empty shell has one too.", "What a shell has below the lowest energy that is counted, as in the 2s bands of N, O and F, is left out, so its count can be short.", "Energies are from the valence-band top, and states are counted down to −12 eV, or −17 for Tl 6s. A shell may have gaps between its marks, so its centre is a mean and needn't be a level. Weight in a distant band can pull a mark far out, and the centre too.", "The U lowers the filled states of the shell that it acts on and raises the empty ones, so these figures depend on its size.", "The shares of the highest filled and the lowest empty state are means over any states that are degenerate with them. Those within 0.3 eV can differ, since a flatter band nearby can outweigh that state.", "These states are calculated without spin–orbit coupling, which would split Tl 6p.", "The remaining notes are on the crystal's structure and ground state.", "In our tests on oxides, the gap in r²SCAN with a U missed measured ones by 0.5 eV on average, and was about as often too wide as too narrow.", "r²SCAN+U can choose the wrong magnetic order, or give one to a crystal that really has none."], "caution": "Some of these results are doubtful; see the notes after them.", "structure": {"cell": {"a": 4.87, "c": 7.929}, "sites": [["Li", "4d", 0, 0.5, 0.25], ["Tl", "2a", 0, 0, 0], ["Co", "2b", 0, 0, 0.5], ["O", "8i", 0.2239, 0.2239, 0.3686]], "relaxed_in": "r²SCAN+U (U = 2.3 eV on Co)", "starting_structure": "a calculated one from the Alexandria database"}, "values": {"filled_shells": {"Tl 6s": {"electrons_per_atom": 0.8, "centre_eV": -5.67, "lower_mark_eV": -6.9, "upper_mark_eV": -3.0}, "Tl 6p": {"electrons_per_atom": 0.8, "centre_eV": -3.36, "lower_mark_eV": -5.5, "upper_mark_eV": -1.5}, "Co 3d": {"electrons_per_atom": 6.8, "centre_eV": -4.56, "lower_mark_eV": -6.5, "upper_mark_eV": -1.0}, "O 2p": {"electrons_per_atom": 5.1, "centre_eV": -2.55, "lower_mark_eV": -5.2, "upper_mark_eV": -1.0}}, "shares_within_0.3_eV_of_the_valence_band_top_percent": {"O 2p": 53, "Co 3d": 41, "Tl 6p": 2, "the rest": 3}, "shares_within_0.3_eV_of_the_conduction_band_bottom_percent": {"O 2p": 36, "Tl 6s": 20, "Co 3d": 3, "Tl 6p": 1, "the rest": 41}, "shares_of_the_highest_filled_state_percent": {"O 2p": 56, "Co 3d": 38, "Tl 6p": 2, "the rest": 3}, "shares_of_the_lowest_empty_state_percent": {"O 2p": 31, "Tl 6s": 20, "Co 3d": 3, "the rest": 46}, "other_spins_edge_below_the_valence_band_top_eV": 0.42, "other_spins_edge_above_the_conduction_band_bottom_eV": 0.42, "top_and_bottom_have_opposite_spins": true}, "ground_state": {"method": "r²SCAN+U", "program": "our DFT code", "energy_above_hull_meV_per_atom": 103, "magnetic_order": "ferromagnetic", "kind_of_order_is_decided_in_this_method": false}, "notes_on_the_results": {"notes": ["The rest of the states lies in shells that aren't named, such as most elements' outer s, or in no orbital, as between the atoms. At the conduction-band bottom it is so large that the named shells are a poor description. Most metals' empty p shells aren't projected on, so their neighbours' counts and shares take in part of that weight.", "The remaining notes are on the crystal's structure and ground state.", "The magnetic order is undecided, since the lowest states are too close to rank with confidence.", "The gap depends on the order: in r²SCAN+U and on the same k-points, another state, with opposed spins and no net moment, has a gap that is 0.26 eV wider.", "The electrons with a U may settle in several states, and this is the lowest that a search found in this cell."]}, "run_times": {"this_property": ["Our DFT code, r²SCAN+U single point with density of states (8 atoms, 8×8×8 k-mesh, 14×14×14 k-mesh for the density of states, spin-polarised): 30 s on 16 vCPUs (AMD EPYC)."]}}